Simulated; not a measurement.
{"formula": "Nb", "space_group": "Cccm", "property": "electron–phonon coupling and superconductivity", "method": {"name": "Harmonic phonons and their coupling to the electrons by linear response in r²SCAN, without spin–orbit coupling, and then the isotropic Eliashberg equations, with an assumed μ* of 0.13, the conventional value (arXiv:cond-mat/9604124), which we take at the phonons' root mean square energy", "program": "dft", "known_error": "In our tests on 39 superconductors it gave 0.3 to 5.5 times the measured transition temperature, and typically 1.3 times, on 20 its λ was typically 1.5 times the value inferred from experiment, and a few metals that hardly superconduct, or don't, got transitions of up to 12 K."}, "notes": ["The mesh of phonons stands for a supercell 12 Å wide. The electrons' smearing of 0.4 eV, with which the phonons were calculated, can hide a weak charge-density wave. For the sums over the Fermi surface, the phonons and their coupling were interpolated onto a much denser mesh.", "Our own script gets the gap at 0 K, which is Δ and not 2Δ, from the isotropic transition by Mitrović's fit, the coherence length from that gap, and the penetration depth from λ and the plasma energy, as means over directions for a crystal without defects."], "caution": "The crystal's structure or ground state is in some doubt; see the notes after the results.", "values": {"electron_phonon_coupling_lambda": 0.9, "three_lowest_branches_share_of_lambda_percent": 36, "most_strongly_coupled_share_of_the_zone_that_gives_half_of_lambda_percent": 32, "superconducting_temperature_K": 6.3, "superconducting_temperature_at_other_mu_star_K": {"0.10": 7.9, "0.16": 4.9}, "superconducting_temperature_anisotropic_K": 6.4, "superconducting_temperature_by_mcmillans_formula_K": 6.6, "superconducting_temperature_by_allen_and_dynes_formula_K": 7.0, "superconducting_gap_meV": 1.0, "gap_spread_percent": 33, "london_penetration_depth_nm": 51, "coherence_length_nm": 50, "sommerfeld_coefficient_with_phonon_enhancement_mJ_per_K2_per_mol_of_formula_units": 4.3, "states_of_both_spins_at_fermi_level_per_eV_per_atom": 0.97, "plasma_energy_eV": 5.3, "root_mean_square_fermi_speed_1e6_m_per_s": 0.46, "coupling_weighted_logarithmic_mean_phonon_energy_meV": 12, "coupling_weighted_root_mean_square_phonon_energy_meV": 16, "lambda_times_mean_square_phonon_energy_meV2": 210, "phonon_energy_below_which_half_of_lambda_lies_meV": 14, "highest_phonon_energy_meV": 30}, "measured": ["Measured on Nb (bcc, Im-3m): Sommerfeld coefficient 7.79 mJ/(K²·mol of atoms).", "Measured on Nb (Im-3m): Sommerfeld coefficient 7.8 mJ/(K²·mol of atoms) (normal state, critically selected value, low-temperature calorimetry).", "Measured on Nb (bcc, Im-3m): Sommerfeld coefficient 7.8 mJ/(K²·mol of atoms).", "Measured on Nb (Im-3m): electron–phonon coupling constant 1.16 (femtosecond pump-probe reflectivity).", "Measured on Nb (Im-3m): electron–phonon coupling constant 0.98 (tunnelling).", "Measured on Nb (Im-3m): electron–phonon coupling constant 0.97 (by McMillan's formula, from Tc with mu* = 0.13).", "Measured on Nb (Im-3m): plasma energy 7.21 eV (from infrared Drude fit, optical).", "Measured on Nb (Im-3m): plasma energy 7.91 eV (from infrared Drude fit, optical).", "Measured on Nb (Im-3m): superconducting temperature 9.25 K (RRR = 100).", "Measured on Nb (phase not stated): superconducting temperature 9.2 K (resistance ratio 280, quenched from 1000 C)."], "structure": {"cell": {"a": 2.934, "b": 5.191, "c": 14.567}, "sites": [["Nb", "4c", 0, 0, 0], ["Nb", "8k", 0.25, 0.25, 0.1652]], "relaxed_in": "r²SCAN", "starting_structure": "a calculated one from the Alexandria database"}, "ground_state": {"method": "r²SCAN", "program": "dft", "energy_above_hull_meV_per_atom": 146, "magnetic_order": "none"}, "notes_on_the_results": {"notes": ["The anisotropic transition temperature is from equations that let the gap vary over the Fermi surface, and follow the density of states away from the Fermi level. At a quarter of that temperature, the middle 90% of the states at the Fermi level have gaps of 0.84 to 1.18 meV, a spread of 33% of their mean.", "With an eighth of the points on the mesh for the Fermi surface, λ comes out within 1%, and the transition within 0.1 K. The full mesh's density of states is within 3% of the converged one. The phonons' own mesh wasn't refined. At q = (0, 0, 0.5), q = (0, 1, 0.5) and q = (0.5, 0.5, 0.5) in the reciprocal axes of the cell that is given, where a distortion would double the primitive cell, the phonons are merely interpolated, so an instability there could be missed.", "The remaining notes are on the crystal's structure and ground state.", "Another structure of this formula, a measured one (COD 9008546) in space group Im-3m, lies 146 meV per atom below the crystal."]}, "run_times": {"this_property": ["r²SCAN single point, 2 runs (6 atoms): 5 s (96 k-points) and 27 s (960 k-points) on 4 vCPUs (Intel Xeon).", "r²SCAN relaxation, 2 runs (6 atoms, 7 steps): 10 s (507 k-points) and 19 s (960 k-points) on 16 vCPUs (Intel Xeon).", "r²SCAN DFPT electron–phonon coupling with its ground state, Boltzmann resistivity and Eliashberg equations (6 atoms, 432 k-points, 16-point q-mesh, 8,192-point fine k- and q-mesh): 16 min on 60 vCPUs (Intel Xeon).", "Together these used 17 vCPU-hours."]}}